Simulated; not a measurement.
{"formula": "NbMn2Ga5", "space_group": "I4/mmm", "property": "magnetic moments under pressure", "method": {"name": "r²SCAN, from cells of slightly less and more volume with the shape and atoms relaxed, at 0 K", "program": "dft", "known_error": "In our tests of r²SCAN on three strongly magnetic metals, the net moment's fall with pressure was within 12% of the measured one in two of them, but three times too small in YFe₂, and in 29 crystals whose d ln m/d ln V was 1 or more, another meta-GGA found no magnetic order in half, and typically differed by a factor of two in the rest."}, "notes": ["The remaining notes are on the crystal's structure and ground state.", "r²SCAN can give a metal moments that are too large, or that the real one lacks, and can choose the wrong order."], "structure": {"cell": {"a": 3.861, "c": 15.778}, "sites": [["Nb", "2a", 0, 0, 0], ["Mn", "4e", 0, 0, 0.2453], ["Ga", "2b", 0, 0, 0.5], ["Ga", "8g", 0, 0.5, 0.1358]], "relaxed_in": "r²SCAN", "starting_structure": "a calculated one from the Alexandria database"}, "values": {"log_moment_slope_with_log_volume": 1.16, "hydrostatic_bulk_modulus_GPa": 111}, "ground_state": {"method": "r²SCAN", "program": "dft", "energy_above_hull_meV_per_atom": 57, "magnetic_order": "ferromagnetic"}, "notes_on_the_results": {"notes": ["With 2% less and more volume (steps of 0.02 in ln V), and the shape and atoms relaxed, in the same magnetic order, the pressure changes by +2.36 and −2.10 GPa, which is a bulk modulus of 111 GPa. Each 1% of volume changes a by 0.27% and c by 0.47%.", "The integral of the spin density's size, which is 0.89 μB per atom, changes by −2.39% when squeezed and by +2.25% when stretched, so d ln m/d ln V is 1.16. The net moment changes by −0.148 and +0.159 μB per formula unit."]}, "run_times": {"this_property": ["r²SCAN relaxation in a fixed cell, 5 runs (8 atoms, 800 k-points, spin-polarised): from 9 s to 11 s (both of those: 3 steps) on 16 vCPUs (AMD EPYC), summing to 48 s."]}}